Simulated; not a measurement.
{"formula": "Sc6TiSe8", "space_group": "Fm-3m", "property": "relaxed structure and formation energy", "method": {"name": "r²SCAN", "program": "dft", "known_error": "On compounds other than oxides and halides in our tests, it missed measured formation enthalpies by 0.06 eV per atom and volumes by 1.6% on average. Its competing phases and elements may have used any of our builds. Put on one zero, their energies agreed within 0.13 meV per atom in nine of ten, but about one magnetic run in fifty ended in another state."}, "notes": ["A learned potential took the relaxation's first steps, and DFT finished it. No distortion of lower symmetry was looked for, except any that an order of spins or orbitals brings, so the crystal may be unstable against one.", "The hull is built from a list of measured and predicted phases of these elements, in the same method. Most of those were relaxed by a learned potential and then loosely by DFT, which in a few left the potential's cell as it was.", "In our tests the cohesive energies of 22 transition metals missed by 0.4 eV per atom on average, and a compound carries its elements' errors in proportion.", "The states at the Fermi level are averaged over about 0.1 eV.", "A label such as Se1 counts that element's sites, in the structure's order.", "Our list of phases has no other structure of this formula, so none was compared.", "Without a U, r²SCAN can turn an insulating sulfide or selenide with moments into a metal, as r²SCAN did GaV₄S₈ in our tests, though most such metals had no gap in HSE06 either.", "r²SCAN can give a metal moments that are too large, or that the real one lacks, and can choose the wrong order."], "structure": {"cell": {"a": 10.839}, "sites": [["Sc", "24d", 0, 0.25, 0.25], ["Ti", "4a", 0, 0, 0], ["Se", "8c", 0.25, 0.25, 0.25], ["Se", "24e", 0.2497, 0, 0]], "relaxed_in": "r²SCAN", "before_relaxation": {"source": "a calculated one from the Alexandria database", "space_group": "Fm-3m", "cell": {"a": 10.865}, "sites": [["Sc", "24d", 0, 0.25, 0.25], ["Ti", "4a", 0, 0, 0], ["Se", "8c", 0.25, 0.25, 0.25], ["Se", "24e", 0.2495, 0, 0]]}}, "values": {"formation_energy_eV_per_atom": -1.819, "energy_above_hull_meV_per_atom": 31, "cohesive_energy_eV_per_atom": 5.09, "band_gap_eV": 0.0, "states_at_fermi_level_per_eV_per_atom": 0.4, "unenhanced_sommerfeld_coefficient_mJ_per_K2_per_mol_of_atoms": 0.95, "density_g_per_cm3": 4.95, "volume_Å3_per_atom": 21.23, "magnetic_order": "antiferromagnetic", "kind_of_order_is_decided_in_this_method": true, "net_moment_μB_per_formula_unit": 0.0, "dimensions_of_bonding": 3, "is_polar": false, "nearest_neighbours_Å": {"Sc–Se": 2.71, "Ti–Se": 2.71}, "neighbours": {"Sc": "6 Se at 2.71 Å [ScSe₆ octahedron]", "Ti": "6 Se at 2.71 Å [TiSe₆ octahedron]", "Se1": "6 Sc at 2.71 Å", "Se2": "1 Ti at 2.71 Å and 4 Sc at 2.71 Å"}, "shortest_distances_of_other_pairs_Å": {"Sc–Sc": 3.83, "Sc–Ti": 3.83}, "lowest_mixture_of_other_formulas": [{"formula": "Sc5Se6", "space_group": "C2/m", "share_of_atoms": 0.88, "formation_energy_eV_per_atom": -1.941, "structure_is_from": "Alexandria"}, {"formula": "Ti5Se4", "space_group": "I4/m", "share_of_atoms": 0.12, "formation_energy_eV_per_atom": -1.177, "structure_is_from": "the Materials Project"}], "energy_above_that_mixture_meV_per_atom": 31}, "notes_on_the_results": {"notes": ["Through its 6 Se, Sc shares edges with 8 Sc and 2 Ti, and corners with 6 Sc (Sc–Se–Sc 180°). Through its 6 Se, Ti shares edges with 12 Sc.", "The formation energy is relative to hcp Sc (ferromagnetic in r²SCAN, unlike the real metal; the moments lower that metal by about 40 meV per Sc atom), ω-Ti (lower in r²SCAN than its usual form) and trigonal Se."]}, "run_times": {"relaxation_and_ground_state": ["The learned potential PET-MAD, first guess at the structure, which DFT may not use (15 atoms): 13 s on 4 vCPUs (AMD EPYC).", "r²SCAN single point, 9 runs (15 atoms): from 7 s (5×5×5 k-mesh, light settings) to 17 s (6×6×6 k-mesh, spin-polarised, light settings) on 4 vCPUs (AMD EPYC), summing to 1.9 min.", "r²SCAN single point, 7 runs (spin-polarised): from 11 s (15 atoms, 7×7×7 k-mesh) to 43 s (30 atoms, 108 k-points, light settings) on 16 vCPUs (AMD EPYC), summing to 2.5 min.", "r²SCAN relaxation, 7 runs (spin-polarised): from 10 s (15 atoms, 5×5×5 k-mesh, 4 steps) to 73 s (30 atoms, 150 k-points, 3 steps) on 16 vCPUs, summing to 4.0 min.", "r²SCAN single point with band energies (30 atoms, 150 k-points, bands at 61 k-points, spin-polarised): 81 s on 16 vCPUs (AMD EPYC).", "Together these used 2.3 vCPU-hours."]}}